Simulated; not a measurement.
{"formula": "Ti6IrAu", "space_group": "Pm-3", "property": "Mössbauer parameters", "of": {"nucleus": "193Ir"}, "method": {"name": "r²SCAN", "program": "dft", "known_error": "These runs use the DFT code's usual PAW data, as the ground state did."}, "notes": ["The hyperfine field rests on the calculated magnetic order, leaves out its orbital and dipolar parts, which can be as large, and isn't given as a value. It has hardly been tested at this nucleus, and may be several times off.", "Spin–orbit coupling is left out, which can move the gradients at and beside Ir and Au. In our tests it moved some heavy elements' by next to nothing, and Bi's in Bi₂Se₃ by over half.", "The gradients are those of the magnetic state, whose order, uneven filling of the orbitals or slight distortion can give a site a gradient or an asymmetry that the structure's symmetry forbids.", "Where the asymmetry is near 1, the signs and Vzz's axis say little."], "caution": "The crystal's structure or ground state is in some doubt; see the notes after the results.", "values": {"sites": {"Ir": {"isomer_shift_mm_per_s": 1.86, "quadrupole_splitting_mm_per_s": 0.18, "Vzz_1e21_V_per_m2": 1.06, "asymmetry": 0.85, "Vzz_axis": "along ⟨100⟩", "contact_hyperfine_field_T": null}}}, "structure": {"cell": {"a": 5.05}, "sites": [["Ti", "6f", 0.2467, 0, 0.5], ["Ir", "1a", 0, 0, 0], ["Au", "1b", 0.5, 0.5, 0.5]], "relaxed_in": "r²SCAN", "starting_structure": "a calculated one, made by putting other elements into a structure from the Materials Project or the Crystallography Open Database and relaxing it with the learned potential PET-OMat"}, "ground_state": {"method": "r²SCAN", "program": "dft", "energy_above_hull_meV_per_atom": 3, "magnetic_order": "ferrimagnetic", "kind_of_order_is_decided_in_this_method": false}, "notes_on_the_results": {"notes": ["The parameters are for atoms at rest. Velocities are for the γ ray of 73 keV. The splitting has the sign of eQVzz, for the ground level's tabulated quadrupole moment Q of +751 mb (Stone, IAEA, INDC(NDS)-0833, 2021).", "At Ir the calculation gives a contact hyperfine field of −10.0 T, counted as positive along the crystal's net spin moment.", "By Löwdin's projections in the DFT code, Ir's d orbitals hold 7.97 electrons, and dxy + dx²−y² − (dxz + dyz)/2 − dz² is 0.00, with z along the axis of Vzz. These counts move charge from anions to cations, so they compare only between sites with like neighbours, and to about 0.03 electron. A positive imbalance makes Vzz more positive, but uneven p orbitals, which aren't counted, often outweigh it.", "The isomer shift is against Ir metal, from the density at the nucleus by a straight line that is fitted to the measured shifts of 7 sites. So few sites make the known error itself unsure, and five of them are complex ions, which we calculated in salts of our own choice.", "The structure's symmetry would allow no gradient at Ir, but the magnetic order, or a distortion too slight to be shown, breaks that symmetry.", "The remaining notes are on the crystal's structure and ground state.", "The magnetic order is undecided, since the lowest states are too close to rank with confidence. DFT often gives a metal weak moments that the real one lacks, so this one's may not be real."]}, "run_times": {"this_property": ["r²SCAN single point with electric field gradients (8 atoms, 3,168 k-points, spin-polarised): 2.6 min on 16 vCPUs (Intel Xeon).", "r²SCAN single point with electric field gradients on a coarser k-mesh as a check (8 atoms, 1,458 k-points, spin-polarised): 51 s on 16 vCPUs (Intel Xeon).", "r²SCAN single point (8 atoms, 686 k-points, spin-polarised): 31 s on 16 vCPUs (AMD EPYC).", "Together these used 63 vCPU-minutes."]}}